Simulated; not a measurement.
{"series": "Wet etching by H₃PO₄, with 4 further water molecules: Si(OH)₃ bound to N", "what_changes": "the group that leaves", "about": "These values are gathered from the members' own records, and the series may have further members that aren't given here. A pair of members is compared in the methods that have both. The methods disagree on it if two put it in opposite orders, each by more than any stated margin, and it's otherwise too close to tell if one is within that margin. Signs are counted likewise. A percentage is null where the mean size is within the margin. Agreement between methods doesn't show that they're right.", "quantities": [{"quantity": "the free-energy barrier at 25 °C, in kJ/mol, as the largest rise from the separate reactants, their complex or an intermediate", "methods_and_checks": ["Each cluster is a free molecule, whose name gives the bond that breaks after a dash, or as atoms 1 and 2 of its SMILES, and one step's rate isn't a film's etch rate. The functionals' values are def2-TZVPD single points by PySCF 2.15.1, in SMD water unless another continuum is named, on B3LYP-D4's structures, which a learned potential proposed, and with B3LYP-D4's vibrations. Any CCSD(T) is Psi4 1.11's DLPNO, with MP2's correction to the basis limit and ωB97M-V's solvation. The separate reactants are the cluster alone, and the etchant with its waters, each at 1 mol/L but for water, which is pure. Every method's barrier is along the path whose top is the lowest found by ωB97M-V, though it may start from a minimum beside that path, and every method's highest free energy is on that same path, which needn't be the lowest by the other methods. These calculations missed their check against measurements. ωB97M-V's barriers are 13 kJ/mol (17%) off on average for molecules in water, and order 49 of 53 clearly different pairs rightly, but its differences are about as far off as the measured ones are large. Against films' etch rates it's 27 kJ/mol (30%) off for Si, Ge and their compounds, and 44 (54%) too low for metals' oxides. It orders only 24 of 35 clear pairs of films rightly, and wrongly makes nitride faster than silica in dilute HF, and Ge slower than Si in H₂O₂."], "members": [{"member": "Si(OH)₃–NH₂", "note": "Associative.", "ωB97M-V": 21.3, "PBE0-D3(BJ)": 23.6, "r²SCAN-D4": 21.5, "LC-ωPBE-D3(BJ)": 27.4, "ωB97M-V in C-PCM": 12.5}, {"member": "Si(OH)₃–NHSiH₃", "note": "Associative.", "ωB97M-V": 38.5, "PBE0-D3(BJ)": 39.7, "r²SCAN-D4": 35.8, "LC-ωPBE-D3(BJ)": 40.2, "ωB97M-V in C-PCM": 37.0}], "agreement": {"margin": 4.0, "all methods": {"on_each_member's_sign": {"agree": 2, "disagree": 0}, "on_each_pair's_order": {"agree": 1, "disagree": 0}}, "PBE0-D3(BJ) against ωB97M-V": {"on_each_member's_sign": {"agree": 2, "disagree": 0}, "on_each_pair's_order": {"agree": 1, "disagree": 0}, "mean_difference": 1.75, "mean_absolute_difference_as_percent_of_the_mean_size": 5.9, "mean_absolute_difference_in_changes_between_members_as_percent_of_their_mean_size": 6.4}, "r²SCAN-D4 against ωB97M-V": {"on_each_member's_sign": {"agree": 2, "disagree": 0}, "on_each_pair's_order": {"agree": 1, "disagree": 0}, "mean_difference": -1.25, "mean_absolute_difference_as_percent_of_the_mean_size": 4.8, "mean_absolute_difference_in_changes_between_members_as_percent_of_their_mean_size": 16.9}, "LC-ωPBE-D3(BJ) against ωB97M-V": {"on_each_member's_sign": {"agree": 2, "disagree": 0}, "on_each_pair's_order": {"agree": 1, "disagree": 0}, "mean_difference": 3.9, "mean_absolute_difference_as_percent_of_the_mean_size": 13.0, "mean_absolute_difference_in_changes_between_members_as_percent_of_their_mean_size": 25.6}, "ωB97M-V in C-PCM against ωB97M-V": {"on_each_member's_sign": {"agree": 2, "disagree": 0}, "on_each_pair's_order": {"agree": 1, "disagree": 0}, "mean_difference": -5.15, "mean_absolute_difference_as_percent_of_the_mean_size": 17.2, "mean_absolute_difference_in_changes_between_members_as_percent_of_their_mean_size": 42.4}}}, {"quantity": "the path's highest free energy above the separate reactants at 25 °C, in kJ/mol", "methods_and_checks": ["Each cluster is a free molecule, whose name gives the bond that breaks after a dash, or as atoms 1 and 2 of its SMILES, and one step's rate isn't a film's etch rate. The functionals' values are def2-TZVPD single points by PySCF 2.15.1, in SMD water unless another continuum is named, on B3LYP-D4's structures, which a learned potential proposed, and with B3LYP-D4's vibrations. Any CCSD(T) is Psi4 1.11's DLPNO, with MP2's correction to the basis limit and ωB97M-V's solvation. The separate reactants are the cluster alone, and the etchant with its waters, each at 1 mol/L but for water, which is pure. Every method's barrier is along the path whose top is the lowest found by ωB97M-V, though it may start from a minimum beside that path, and every method's highest free energy is on that same path, which needn't be the lowest by the other methods. These calculations missed their check against measurements. ωB97M-V's barriers are 13 kJ/mol (17%) off on average for molecules in water, and order 49 of 53 clearly different pairs rightly, but its differences are about as far off as the measured ones are large. Against films' etch rates it's 27 kJ/mol (30%) off for Si, Ge and their compounds, and 44 (54%) too low for metals' oxides. It orders only 24 of 35 clear pairs of films rightly, and wrongly makes nitride faster than silica in dilute HF, and Ge slower than Si in H₂O₂."], "members": [{"member": "Si(OH)₃–NH₂", "ωB97M-V": 3.0, "PBE0-D3(BJ)": -3.2, "r²SCAN-D4": -8.0, "LC-ωPBE-D3(BJ)": 2.0, "ωB97M-V in C-PCM": 1.6}, {"member": "Si(OH)₃–NHSiH₃", "ωB97M-V": 38.5, "PBE0-D3(BJ)": 39.7, "r²SCAN-D4": 35.8, "LC-ωPBE-D3(BJ)": 40.2, "ωB97M-V in C-PCM": 37.0}], "agreement": {"margin": 4.0, "all methods": {"on_each_member's_sign": {"agree": 1, "disagree": 0, "too_close_to_tell": 1}, "on_each_pair's_order": {"agree": 1, "disagree": 0}}, "PBE0-D3(BJ) against ωB97M-V": {"on_each_member's_sign": {"agree": 1, "disagree": 0, "too_close_to_tell": 1}, "on_each_pair's_order": {"agree": 1, "disagree": 0}, "mean_difference": -2.5, "mean_absolute_difference_as_percent_of_the_mean_size": 17.8, "mean_absolute_difference_in_changes_between_members_as_percent_of_their_mean_size": 20.8}, "r²SCAN-D4 against ωB97M-V": {"on_each_member's_sign": {"agree": 1, "disagree": 0, "too_close_to_tell": 1}, "on_each_pair's_order": {"agree": 1, "disagree": 0}, "mean_difference": -6.85, "mean_absolute_difference_as_percent_of_the_mean_size": 33.0, "mean_absolute_difference_in_changes_between_members_as_percent_of_their_mean_size": 23.4}, "LC-ωPBE-D3(BJ) against ωB97M-V": {"on_each_member's_sign": {"agree": 1, "disagree": 0, "too_close_to_tell": 1}, "on_each_pair's_order": {"agree": 1, "disagree": 0}, "mean_difference": 0.35, "mean_absolute_difference_as_percent_of_the_mean_size": 6.5, "mean_absolute_difference_in_changes_between_members_as_percent_of_their_mean_size": 7.6}, "ωB97M-V in C-PCM against ωB97M-V": {"on_each_member's_sign": {"agree": 1, "disagree": 0, "too_close_to_tell": 1}, "on_each_pair's_order": {"agree": 1, "disagree": 0}, "mean_difference": -1.45, "mean_absolute_difference_as_percent_of_the_mean_size": 7.0, "mean_absolute_difference_in_changes_between_members_as_percent_of_their_mean_size": 0.3}}}, {"quantity": "the free energy of the whole reaction with the neutral reagent, between separate molecules with no explicit water at 25 °C, in kJ/mol", "methods_and_checks": ["Each cluster is a free molecule, whose name gives the bond that breaks after a dash, or as atoms 1 and 2 of its SMILES, and one step's rate isn't a film's etch rate. The functionals' values are def2-TZVPD single points by PySCF 2.15.1, in SMD water unless another continuum is named, on B3LYP-D4's structures, which a learned potential proposed, and with B3LYP-D4's vibrations. Any CCSD(T) is Psi4 1.11's DLPNO, with MP2's correction to the basis limit and ωB97M-V's solvation. The separate reactants are the cluster alone, and the etchant with its waters, each at 1 mol/L but for water, which is pure.", "Against eight measured equilibria, ωB97M-V's net reactions are 28 kJ/mol (109%) too favourable for the four in which HF replaces a borate's OH, and 6 (47%) off on average for the rest."], "members": [{"member": "Si(OH)₃–NH₂", "ωB97M-V": -37.0, "PBE0-D3(BJ)": -35.3, "r²SCAN-D4": -38.9, "LC-ωPBE-D3(BJ)": -35.6, "CCSD(T)": -39.1, "ωB97M-V in C-PCM": -44.4}, {"member": "Si(OH)₃–NHSiH₃", "ωB97M-V": -30.0, "PBE0-D3(BJ)": -28.2, "r²SCAN-D4": -32.0, "LC-ωPBE-D3(BJ)": -28.0, "CCSD(T)": -30.6, "ωB97M-V in C-PCM": -35.9}], "agreement": {"margin": 4.0, "all methods": {"on_each_member's_sign": {"agree": 2, "disagree": 0}, "on_each_pair's_order": {"agree": 1, "disagree": 0}}, "PBE0-D3(BJ) against ωB97M-V": {"on_each_member's_sign": {"agree": 2, "disagree": 0}, "on_each_pair's_order": {"agree": 1, "disagree": 0}, "mean_difference": 1.75, "mean_absolute_difference_as_percent_of_the_mean_size": 5.2, "mean_absolute_difference_in_changes_between_members_as_percent_of_their_mean_size": 1.4}, "r²SCAN-D4 against ωB97M-V": {"on_each_member's_sign": {"agree": 2, "disagree": 0}, "on_each_pair's_order": {"agree": 1, "disagree": 0}, "mean_difference": -1.95, "mean_absolute_difference_as_percent_of_the_mean_size": 5.8, "mean_absolute_difference_in_changes_between_members_as_percent_of_their_mean_size": 1.4}, "LC-ωPBE-D3(BJ) against ωB97M-V": {"on_each_member's_sign": {"agree": 2, "disagree": 0}, "on_each_pair's_order": {"agree": 1, "disagree": 0}, "mean_difference": 1.7, "mean_absolute_difference_as_percent_of_the_mean_size": 5.1, "mean_absolute_difference_in_changes_between_members_as_percent_of_their_mean_size": 8.6}, "CCSD(T) against ωB97M-V": {"on_each_member's_sign": {"agree": 2, "disagree": 0}, "on_each_pair's_order": {"agree": 1, "disagree": 0}, "mean_difference": -1.35, "mean_absolute_difference_as_percent_of_the_mean_size": 4.0, "mean_absolute_difference_in_changes_between_members_as_percent_of_their_mean_size": 21.4}, "ωB97M-V in C-PCM against ωB97M-V": {"on_each_member's_sign": {"agree": 2, "disagree": 0}, "on_each_pair's_order": {"agree": 1, "disagree": 0}, "mean_difference": -6.65, "mean_absolute_difference_as_percent_of_the_mean_size": 19.9, "mean_absolute_difference_in_changes_between_members_as_percent_of_their_mean_size": 21.4}}}]}